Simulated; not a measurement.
{"formula": "ErNi4As2", "space_group": "P4_2/mnm", "property": "electric field gradients and quadrupole couplings", "method": {"name": "r²SCAN", "program": "our DFT code", "known_error": "In our tests on 74 crystals, 83 quadrupole couplings of various elements lay typically 10% from the measured ones, and within 25% four times in five, though small ones can be far off."}, "notes": ["The gradients are for atoms at rest. Vzz is the tensor's principal value of largest size. A coupling is the size of eQVzz/h, for the isotope's tabulated quadrupole moment Q (Stone, IAEA, INDC(NDS)-0833, 2021).", "The gradient at Ni is less sure than the known error says. In our repeats of gradients over 0.3 × 10²¹ V/m² that passed our other checks, our DFT code's and VASP's sizes differed by over a quarter at 17 of 48 sites of Ni and 12 of 44 of Ir, against 4% of all others.", "In our tests on five metals of lanthanides with 4f in the core, each relaxed in both codes, our DFT code's and VASP's gradients at atoms other than the lanthanide and Pt differed by up to a quarter, and small ones and their asymmetries by more.", "Any hyperfine field from the 4f moments of Er is left out.", "The remaining notes are on the crystal's structure and ground state.", "Er is calculated as trivalent, with its 4f electrons held in the core, so their moment and levels are left out. Its PAW file is pslibrary's, regenerated with an added f projector that was set by agreement with VASP."], "caution": "Some of these results are doubtful; see the notes after them.", "values": {"sites": {"Er": {"Vzz_1e21_V_per_m2": null}, "Ni": {"Vzz_1e21_V_per_m2": -1.51, "asymmetry": 0.05, "isotope": "61Ni", "quadrupole_coupling_size_MHz": 5.91, "highest_NQR_line_MHz": 2.96}, "As": {"Vzz_1e21_V_per_m2": 6.46, "asymmetry": 0.7, "Vzz_axis": "at right angles to c", "isotope": "75As", "quadrupole_coupling_size_MHz": 48.6, "highest_NQR_line_MHz": 26.2}}}, "structure": {"cell": {"a": 7.169, "c": 3.726}, "sites": [["Er", "2a", 0, 0, 0], ["Ni", "8i", 0.1544, 0.5879, 0], ["As", "4f", 0.2819, 0.2819, 0]], "relaxed_in": "r²SCAN", "starting_structure": "a measured one from the Crystallography Open Database"}, "ground_state": {"method": "r²SCAN", "program": "our DFT code", "energy_above_hull_meV_per_atom": 0, "magnetic_order_without_4f_moments": "none"}, "notes_on_the_results": {"notes": ["In 10²¹ V/m², Vzz comes out as −5.25 (asymmetry 0.34) at Er. That isn't given as a value, since the 4f electrons are frozen as a round shell, which leaves out their own gradient.", "By Löwdin's projections, As's p orbital along the axis of Vzz holds 1.26 electrons, and the two across it 1.33 each on average. These counts move charge from anions to cations, so they compare only between sites with like neighbours, and to about 0.03 electron. In our tests an imbalance of under 0.2 electron followed the gradient poorly.", "At Ni, a coarser mesh of k-points may change the gradient by up to a quarter, or by 0.04 × 10²¹ V/m² where it is small."]}, "run_times": {"this_property": ["Our DFT code, r²SCAN single point with electric field gradients (14 atoms, 980 k-points): 19 s on 16 vCPUs (AMD EPYC).", "Our DFT code, r²SCAN single point with electric field gradients (14 atoms, 448 k-points): 37 s on 4 vCPUs (AMD EPYC).", "Our DFT code, r²SCAN single point (14 atoms, 448 k-points): 57 s on 4 vCPUs (AMD EPYC).", "Together these used 11 vCPU-minutes."]}}